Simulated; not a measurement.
{"formula": "TaN", "space_group": "Fm-3m", "property": "relaxed structure and ground state", "method": {"name": "vdW-DF-cx", "program": "VASP 6.6.1", "in_general": "The crystal is relaxed with density functional theory in VASP, a plane-wave PAW code, using vdW-DF-cx, a nonlocal van der Waals functional, with spin. DFT starts from a learned potential's guess (PET-MAD or PET-OMat) where that lies near the starting structure, and from the starting structure too where the guess goes far. A few collinear magnetic orders are tried wherever a moment survives, and the relaxation keeps the starting symmetry unless such an order lowers it. All this is at 0 K, for perfectly ordered crystals, without zero-point energy, spin–orbit coupling or a Hubbard U. VASP gives the energies, forces and stresses, and our own optimiser moves the atoms and the cell, with the stress corrected for the finite cutoff."}, "values": {"volume_Å3_per_atom": 10.54, "density_g_per_cm3": 15.35, "formation_energy_eV_per_atom": -1.07, "band_gap_eV": 0.0, "magnetic_order": "none"}, "structure": {"cell": {"a": 4.386}, "sites": [["Ta", "4a", 0, 0, 0], ["N", "4b", 0.5, 0.5, 0.5]], "relaxed_in": "vdW-DF-cx", "starting_structure": "a calculated one from the Materials Project", "before_relaxation": {"space_group": "Fm-3m", "cell": {"a": 4.423}, "sites": [["Ta", "4a", 0, 0, 0], ["N", "4b", 0.5, 0.5, 0.5]]}}, "notes_on_the_results": {"notes": ["Relaxed TaN: space group Fm-3m, 2 atoms in the primitive cell, 10.54 Å³ per atom, 15.35 g/cm³", "Neighbours: Ta has 6 N at 2.19 Å and 12 Ta at 3.10 Å [TaN₆ octahedron]. N has 6 Ta at 2.19 Å.", "Formation energy: −1.070 eV per atom, from bcc Ta (space group Im-3m) and N₂ molecules.", "Magnetism: no moments. No lower state came from starting with parallel spins.", "Band gap (vdW-DF-cx): none, so it is a metal. The density of states at the Fermi level, averaged over about 0.1 eV, is 0.37 per eV per atom."]}, "run_times": {"this_calculation": ["VASP, vdW-DF-cx single point, 3 runs (2 atoms, light settings): from 13 s (12×12×12 k-mesh) to 16 s (6×6×6 k-mesh, spin-polarised) on 16 vCPUs, summing to 44 s.", "The learned potential PET-OMat, finite-difference Hessian to precondition DFT's relaxation, 2 runs (2 atoms): 6 s each on 4 vCPUs (AMD EPYC).", "VASP, vdW-DF-cx relaxation, 2 runs (2 atoms, 3 steps): 28 s (13×13×13 k-mesh) and 37 s (17×17×17 k-mesh) on 16 vCPUs (AMD EPYC).", "VASP, vdW-DF-cx single point with band energies (2 atoms, 13×13×13 k-mesh, bands at 177 k-points): 27 s on 16 vCPUs (AMD EPYC).", "Together these used 37 vCPU-minutes."]}}